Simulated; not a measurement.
{"formula": "Sr3Pt2Si2", "space_group": "Immm", "property": "plasma frequency and Fermi velocity", "method": {"name": "r²SCAN", "program": "The DFT code and BoltzTraP2 26.3.1", "known_error": "In our tests on 28 metals, its plasma frequencies missed the measured ones by 13% in the median and were mostly too high, most of all in the magnets Fe and FeSn, at 1.7 and 2.6 times the measured."}, "notes": ["BoltzTraP2 interpolated the bands from 507 irreducible k-points. The sums over the Fermi surface are at 300 K, without spin–orbit coupling. The plasma frequency is Drude's, unscreened. All electrons are taken to have one mean free path λ, which isn't calculated. Correlations that make electrons heavier are left out."], "structure": {"cell": {"a": 4.18, "b": 4.741, "c": 18.239}, "sites": [["Sr", "2a", 0, 0, 0], ["Sr", "4j", 0.5, 0, 0.1862], ["Pt", "4j", 0.5, 0, 0.3719], ["Si", "4i", 0, 0, 0.4332]], "relaxed_in": "r²SCAN", "starting_structure": "a calculated one from the Alexandria database"}, "values": {"plasma_frequency_eV": 3.27, "rms_fermi_velocity_1e5_m_per_s": 3.98, "resistivity_times_mean_free_path_1e-16_ohm_m2": 21.0, "lowest_plasma_frequency_eV": 1.47, "highest_plasma_frequency_eV": 4.87, "resistivity_times_mean_free_path_along_best_axis_1e-16_ohm_m2": 10.7, "resistivity_times_mean_free_path_along_worst_axis_1e-16_ohm_m2": 68.8}, "ground_state": {"method": "r²SCAN", "program": "dft", "energy_above_hull_meV_per_atom": 115, "magnetic_order": "none"}, "notes_on_the_results": {"notes": ["The plasma frequency is 4.87 eV along a, 2.51 along c and 1.47 along b, with a root mean square of 3.27. On their own k-mesh, these sums have 0.67 states per eV and atom at the Fermi level.", "The resistivity times λ is 10.7 × 10⁻¹⁶ Ω m² along a, 28.5 along c and 68.8 along b, with a harmonic mean of 21.0."]}, "run_times": {"this_property": ["r²SCAN single point with band energies (7 atoms, 336 k-points, bands at 93 k-points): 22 s on 4 vCPUs (Intel Xeon).", "r²SCAN single point with band energies, 4 runs (7 atoms, 336 k-points): from 8 s (bands at 214 k-points) to 41 s (bands at 320 k-points) on 16 vCPUs (Intel Xeon), summing to 78 s.", "BoltzTraP2, band interpolation and Boltzmann transport, 3 runs (7 atoms, 5 bands): from 3 s (93 irreducible k-points) to 5 s (214 irreducible k-points) on 4 vCPUs (AMD EPYC), summing to 12 s.", "Together these used 23 vCPU-minutes."]}}